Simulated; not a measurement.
{"formula": "NaAuThSe3", "space_group": "Cmcm", "property": "Bader charges", "method": {"name": "r²SCAN+rVV10, with Bader's analysis of the density", "program": "our DFT code", "known_error": "In our tests on over 100 crystals, our DFT code's and VASP's mean charges of an element differed by 0.01 e in the median, and by about 0.3 e at most, in perchlorates, where our DFT code's match a calculation with all the electrons."}, "notes": ["Sites are numbered by element in the order of the structure's list, and are given only where an element's atoms differ by 0.05 e or more.", "A Bader charge is not an oxidation state: in a salt it's usually smaller, and in an alloy it also counts how the atoms share the space.", "Our own script averages the atoms' charges, and gives any maximum of the density on a bond between two like atoms of a non-metal or metalloid to those atoms.", "The values leave out spin–orbit coupling.", "The remaining notes are on the crystal's structure and ground state.", "The gap in r²SCAN+rVV10 is typically 20 to 30% too narrow, by our tests."], "values": {"mean_charges_e": {"Na": 0.88, "Au": -0.27, "Th": 2.21, "Se": -0.94}, "charges_of_unlike_sites_e": {"Se1": -0.88, "Se2": -0.97}, "mean_basin_volumes_Å3": {"Na": 10.5, "Au": 24.1, "Th": 21.2, "Se": 32.7}}, "structure": {"cell": {"a": 4.172, "b": 13.614, "c": 10.846}, "sites": [["Na", "4c", 0, 0.2398, 0.25], ["Au", "4c", 0, 0.5312, 0.25], ["Th", "4a", 0, 0, 0], ["Se", "4c", 0, 0.9085, 0.25], ["Se", "8f", 0, 0.3563, 0.5588]], "relaxed_in": "r²SCAN+rVV10", "starting_structure": "a calculated one from the Open Quantum Materials Database"}, "ground_state": {"method": "r²SCAN+rVV10", "program": "our DFT code", "energy_above_hull_meV_per_atom": 64, "magnetic_order": "none"}, "run_times": {"this_property": ["Our DFT code, r²SCAN+rVV10 single point with Bader charges (12 atoms, 144 k-points): 55 s on 4 vCPUs (Intel Xeon)."]}}